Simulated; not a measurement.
{"formula": "Ca3Pt2", "space_group": "R-3", "property": "plasma frequency and Fermi velocity", "method": {"name": "r²SCAN", "program": "The DFT code and BoltzTraP2 26.3.1", "known_error": "In our tests on 28 metals, its plasma frequencies missed the measured ones by 13% in the median and were mostly too high, most of all in the magnets Fe and FeSn, at 1.7 and 2.6 times the measured."}, "notes": ["BoltzTraP2 interpolated the bands from 736 irreducible k-points. The sums over the Fermi surface are at 300 K, without spin–orbit coupling. The plasma frequency is Drude's, unscreened. All electrons are taken to have one mean free path λ, which isn't calculated. Correlations that make electrons heavier are left out."], "structure": {"cell": {"a": 8.779, "c": 16.853}, "sites": [["Ca", "3a", 0, 0, 0], ["Ca", "6c", 0, 0, 0.2002], ["Ca", "18f", 0.0083, 0.2622, 0.594], ["Pt", "18f", 0.0194, 0.6124, 0.5666]], "relaxed_in": "r²SCAN", "starting_structure": "a calculated one from the Materials Project"}, "values": {"plasma_frequency_eV": 2.5, "rms_fermi_velocity_1e5_m_per_s": 4.03, "resistivity_times_mean_free_path_1e-16_ohm_m2": 33.5, "lowest_plasma_frequency_eV": 2.28, "highest_plasma_frequency_eV": 2.88, "resistivity_times_mean_free_path_along_best_axis_1e-16_ohm_m2": 26.9, "resistivity_times_mean_free_path_along_worst_axis_1e-16_ohm_m2": 38.2}, "ground_state": {"method": "r²SCAN", "program": "dft", "energy_above_hull_meV_per_atom": 0, "magnetic_order": "none"}, "notes_on_the_results": {"notes": ["The plasma frequency is 2.28 eV in the ab plane and 2.88 along c, with a root mean square of 2.50. On their own k-mesh, these sums have 0.37 states per eV and atom at the Fermi level.", "The resistivity times λ is 38.2 × 10⁻¹⁶ Ω m² in the ab plane and 26.9 along c, with a harmonic mean of 33.5."]}, "run_times": {"this_property": ["r²SCAN single point with band energies, 7 runs (15 atoms, 162 k-points): from 16 s (bands at 40 k-points) to 52 s (bands at 320 k-points) on 16 vCPUs (AMD EPYC), summing to 4.5 min.", "BoltzTraP2, band interpolation and Boltzmann transport, 4 runs (15 atoms, 6 bands): from 2 s (40 irreducible k-points) to 4 s (736 irreducible k-points) on 4 vCPUs (AMD EPYC), summing to 10 s.", "Together these used 72 vCPU-minutes."]}}